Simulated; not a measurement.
{"title": "an adsorbed WOCl taking Cl from the terrace, and leaving as WOCl₂, on W(110) with 4 Cl on the cell's terrace", "sort": "a metal adatom's uptake of a ligand, and its desorption", "process": "chemical etching, by neutral molecules or atoms in a vacuum, with no ions, light or solvent", "equation": "*WOCl + *Cl → WOCl₂(g)", "notation": "A star marks an atom or group that is bound to the metal, and (g) one molecule in the gas. The adatom is written with every ligand that touches it, whether or not that also touches the terrace.", "surface": "W(110), with one W adatom as *WOCl, and 4 further Cl on the terrace in each cell (3.5 per nm²). A learned potential relaxed 240 arrangements, and DFT 3 of the lowest that have just those ligands on the adatom, a further Cl near it and a whole terrace. The lowest that kept those ligands and the terrace in DFT is used, and another form may be lower.", "series": [{"series": "A metal's adatom takes a ligand from the terrace and desorbs (the element that it takes: Cl; the atoms of that element that it already has: 1; its other ligands, which are O atoms: 1; the atoms of that element on the cell's terrace: 4)", "what_changes": "the metal and its face", "here": "W on W(110)"}, {"series": "A metal's adatom takes a ligand from the terrace and desorbs (the metal and its face: W on W(110); the atoms of that element that it already has: 1; its other ligands, which are O atoms: 1; the atoms of that element on the cell's terrace: 4)", "what_changes": "the element that it takes", "here": "Cl"}, {"series": "A metal's adatom takes a ligand from the terrace and desorbs (the metal and its face: W on W(110); the element that it takes: Cl; its other ligands, which are O atoms: 1; the atoms of that element on the cell's terrace: 4)", "what_changes": "the atoms of that element that it already has", "here": 1}, {"series": "A metal's adatom takes a ligand from the terrace and desorbs (the metal and its face: W on W(110); the element that it takes: Cl; the atoms of that element that it already has: 1; the atoms of that element on the cell's terrace: 4)", "what_changes": "its other ligands, which are O atoms", "here": 1}, {"series": "A metal's adatom takes a ligand from the terrace and desorbs (the metal and its face: W on W(110); the element that it takes: Cl; the atoms of that element that it already has: 1; its other ligands, which are O atoms: 1)", "what_changes": "the atoms of that element on the cell's terrace", "here": 4}], "method": {"slab": "The slab was cut from the bulk crystal, with 4 atomic layers. The lowest 2 are held at the bulk's places. For this record DFT relaxed all but the 32 held atoms of the slab's 71 (W₆₅OCl₅), in a periodic cell of 10.95 by 10.95 Å at 109° (1.13 nm²) that is 22.5 Å high.", "dft": "Plane-wave PAW DFT, with a cutoff of 540 eV (around which the plane waves fade out), a 3×3 mesh of k-points centred on Γ, Gaussian smearing of 0.2 eV and a dipole correction. Each gas is one molecule in a box, at the same cutoff. Structures were converged on r²SCAN+rVV10's own forces, to 0.03 eV/Å unless a doubt says otherwise, by our optimiser, in which a learned potential only chooses the next point. Each energy is then a single point with a search for lower electronic states, magnetic ones included. The values in rev-vdW-DF2 and RPBE are such single points on r²SCAN+rVV10's structures, and not those methods' own minima or saddles. RPBE has no dispersion term, so can put a state that dispersion binds, as it does a large adsorbed molecule, far too high.", "search": "Paths were searched with the potential PET-MAD (PET-MAD-S 1.6, learned from r²SCAN without spin), with D3(BJ) added. From 6 choices of reacting atoms it relaxed 379 poses with the bonds half made, tried to climb from 10 of them to saddles, and drove the bonds from 40 other starts, and found 41 paths, repeats included. The choices were of these sorts: with Cl pulled along the terrace; with Cl pulled off the terrace. 6 of the lowest paths were then tried in DFT. The record gives the lowest, preferring those without side reactions. Each saddle has a negative curvature in DFT, and was followed down on both sides. A lower path, or another reaction altogether, may exist. Beside those counts, a second search from 46 new starts, with another learned potential, offered DFT three further paths. A further search with the first potential set a terrace's Cl down all around the group, and pulled it in from 7 places where it came to rest. That gave no path, or none that looked clearly better, for DFT to follow. Lastly, a learned potential tried 258 hops, turns and uptakes, in search of a lower route, with any minima that the terrace's symmetry or an exchange of like atoms relates taken as one. That gave none that DFT confirmed as clearly lower.", "zero_point_terms": "They are harmonic, from the vibrations of 9 atoms at and around the reacting bonds, with all the others held.", "warnings": "The optimiser's points go through the program's interface for dynamics, which can warn of a trajectory's energy whenever the search jumps to an unrelated structure. A real change of electronic state at a given structure shows against its single point, and is then listed as a doubt."}, "known_errors": ["This sort of step hasn't been checked against measurements. In a related check of 14 measured bonds of H, O, Cl and I atoms to metals, r²SCAN+rVV10 overbound by a mean 12% (28% in the four with a halogen), where RPBE erred by 5%.", "In 25 such steps whose site and path were searched again, from other seeds and harder, the barrier moved by a mean 0.09 eV (16%). It fell by 0.1 to 0.2 eV in four, and rose by 0.1 to 0.5 eV in six. ", "Energies are electronic ones, extrapolated to no smearing, with no zero-point, thermal or entropy terms and no spin–orbit coupling. They hold for this slab and coverage, and the slab's size wasn't varied for this case.", "The adatom stands for one that a step edge, an ion or earlier etching has supplied, and the cost of making it isn't included. Real metals often etch through a thicker reacted layer, or as dimers and trimers, which weren't calculated."], "doubts": ["The leaving molecule has an open shell, for which semilocal DFT without spin–orbit coupling is less sure. That bears only on the energies to the gas."], "reacting_bonds": {"mechanism_searched": "The adatom binds one more Cl, which may also stay bound to the terrace. The path ends at the adsorbed WOCl₂, if that has a minimum, and the desorption is then given only as an energy.", "bonds_to_form": ["W65–Cl70"], "bonds_free_to_break_or_stay": ["W58–Cl70", "W53–Cl70"]}, "outcome": "Two saddles were found on the path. The step's largest rise is from the surface before the step to the products apart. The path's end is barely a minimum, and would hardly last. At the path's end the new ligand is on 3 terrace atoms.", "values": [{"quantity": "barrier", "definition": "The energy of saddle 2 less that of the surface before the step. It's the path's largest rise from a minimum to a later saddle.", "eV": {"r²SCAN+rVV10": 1.13, "rev-vdW-DF2": 1.08, "RPBE": 0.86}, "agreement": "The slab's 2 methods with dispersion span 0.05 eV, or 4% of r²SCAN+rVV10's value.", "zero_point_term_to_add_eV": {"r²SCAN+rVV10": -0.02}}, {"quantity": "reverse barrier", "definition": "The energy of saddle 2 less that of the path's end. It's the largest such rise on the way back from the path's end, from a minimum that has the new bond, and before any clearly lower one that lacks it.", "eV": {"r²SCAN+rVV10": 0.02, "rev-vdW-DF2": 0.01, "RPBE": 0.01}, "agreement": "The slab's 2 methods with dispersion span 0.01 eV.", "zero_point_term_to_add_eV": {"r²SCAN+rVV10": -0.01}}, {"quantity": "largest rise", "definition": "Each method's own largest rise from one state to a later one, between the reactants and the products, among the states that it calculated. In r²SCAN+rVV10 it's from the surface before the step to the products apart.", "eV": {"r²SCAN+rVV10": 6.34, "rev-vdW-DF2": 6.05, "RPBE": 4.22}, "agreement": "The slab's 2 methods with dispersion span 0.29 eV, or 5% of r²SCAN+rVV10's value.", "zero_point_term_to_add_eV": {"r²SCAN+rVV10": -0.04}}, {"quantity": "reaction energy", "definition": "The energy of the products apart less that of the surface before the step. It's negative where the step releases energy. The surface after is the lowest of 3 relaxed forms.", "eV": {"r²SCAN+rVV10": 6.34, "rev-vdW-DF2": 6.05, "RPBE": 4.22}, "agreement": "The slab's 2 methods with dispersion agree on the sign, and span 0.29 eV, or 5% of r²SCAN+rVV10's value. RPBE, without dispersion, has the same sign as r²SCAN+rVV10.", "zero_point_term_to_add_eV": {"r²SCAN+rVV10": -0.04}}, {"quantity": "reaction energy before anything leaves", "definition": "The energy of the path's end less that of the surface before the step. The path's end may not be the adsorbed product's lowest form.", "eV": {"r²SCAN+rVV10": 1.1, "rev-vdW-DF2": 1.07, "RPBE": 0.86}, "agreement": "The slab's 2 methods with dispersion agree on the sign, and span 0.03 eV, or 3% of r²SCAN+rVV10's value. RPBE, without dispersion, has the same sign as r²SCAN+rVV10.", "zero_point_term_to_add_eV": {"r²SCAN+rVV10": -0.01}}, {"quantity": "desorption energy of what leaves", "definition": "The energy of the products apart less that of the path's end. It includes the surface's relaxation afterwards, and no barrier to it was searched for. The path's end may not be the adsorbed product's lowest form.", "eV": {"r²SCAN+rVV10": 5.24, "rev-vdW-DF2": 4.98, "RPBE": 3.37}, "agreement": "The slab's 2 methods with dispersion agree on the sign, and span 0.26 eV, or 5% of r²SCAN+rVV10's value. RPBE, without dispersion, has the same sign as r²SCAN+rVV10.", "zero_point_term_to_add_eV": {"r²SCAN+rVV10": -0.03}}, {"quantity": "reaction energy to the lowest adsorbed product found", "definition": "The energy of the lowest adsorbed product of a separate search, to which no path was calculated, less that of the surface before the step. In it the adatom is on 4 terrace atoms, and has O at 1.87 Å (on 2 terrace atoms), Cl at 2.30 Å (clear of the terrace) and Cl at 2.39 Å (on 1 terrace atom).", "eV": {"r²SCAN+rVV10": 0.82, "rev-vdW-DF2": 0.76, "RPBE": 0.52}, "agreement": "The slab's 2 methods with dispersion agree on the sign, and span 0.06 eV, or 7% of r²SCAN+rVV10's value. RPBE, without dispersion, has the same sign as r²SCAN+rVV10."}, {"quantity": "desorption energy from the lowest adsorbed product found", "definition": "The energy of the products apart less that of this adsorbed product. No barrier to it was searched for.", "eV": {"r²SCAN+rVV10": 5.52, "rev-vdW-DF2": 5.29, "RPBE": 3.7}, "agreement": "The slab's 2 methods with dispersion agree on the sign, and span 0.23 eV, or 4% of r²SCAN+rVV10's value. RPBE, without dispersion, has the same sign as r²SCAN+rVV10."}], "rate_constants": {"about": "log₁₀ of rates in s⁻¹ over one saddle at one site, by harmonic transition-state theory. Each takes its method's energies, and r²SCAN+rVV10's quantum vibrations of the atoms that the zero-point terms cover, with those under 50 cm⁻¹ raised to that. The spread is that of the methods with dispersion. It isn't the whole error, since tunnelling, other paths, anharmonic motion and the other atoms' entropy are left out. None is given where a barrier is too low for the theory, or from a molecule that the method binds by under 3kT. They haven't been checked against measurements, and aren't rates of growth or etching.", "tables": [{"of": "From the surface before the step over saddle 2. The products lie above this saddle, so the whole step can be far slower.", "rates": [{"celsius": 25, "log10_per_second": {"r²SCAN+rVV10": -5.6, "rev-vdW-DF2": -4.8, "RPBE": -1.2}, "spread_in_decades": 0.8}, {"celsius": 250, "log10_per_second": {"r²SCAN+rVV10": 2.6, "rev-vdW-DF2": 3.0, "RPBE": 5.1}, "spread_in_decades": 0.4}, {"celsius": 600, "log10_per_second": {"r²SCAN+rVV10": 6.9, "rev-vdW-DF2": 7.2, "RPBE": 8.4}, "spread_in_decades": 0.3}]}]}, "notes": ["In the surface after the step the other adsorbed Cl atoms are in the lowest arrangement that was relaxed for this record, so the energies to the gas include their rearranging."], "states": {"about": "All of these are r²SCAN+rVV10's, unless a key names another method. An atom's number is its place in the cell, and a bonded neighbour is any atom within about 1.3 times the sum of the covalent radii, which at a saddle can be a mere contact. Energies count from the surface before the step, with any arriving gas far away. An imaginary wavenumber is from DFT's curvature along a direction that the optimiser's model gave, so its size is a lower limit. Atoms' moments are Hirshfeld's. Where a molecule has no bound empty level, its LUMO is a state of its box. A d band's centre is taken from 10 eV below the Fermi level to 5 eV above. The dipole is the whole cell's, and is positive where its positive end is on top.", "in_order": [{"state": "the surface before the step", "is": "a minimum", "energy_eV": 0.0, "lengths_Å": {"W65–Cl70": 4.87, "W58–Cl70": 2.61, "W53–Cl70": 2.54}, "bonded_neighbours_Å": {"W53": "Cl70 2.54, 10 W at 2.68 to 3.17", "W58": "Cl71 2.61, Cl70 2.61, 10 W at 2.68 to 3.21", "W65": "O66 1.85, Cl67 2.38, W50 2.55, W61 2.56, W62 2.78, W49 2.94", "Cl70": "W54 2.48, W53 2.54, W58 2.61"}, "bader_charges_e": {"W53": 0.18, "W58": 0.23, "W65": 0.76, "Cl70": -0.62}, "work_function_eV": 4.44, "d_band_centres_from_the_fermi_level_eV": {"W53": -0.45, "W58": -0.47, "W65": -0.36}, "dipole_e_Å": 0.4}, {"state": "the path's start", "is": "a minimum", "energy_eV": 0.0, "lengths_Å": {"W65–Cl70": 4.87, "W58–Cl70": 2.61, "W53–Cl70": 2.54}}, {"state": "saddle 1", "is": "a saddle", "energy_eV": 0.36, "lengths_Å": {"W65–Cl70": 3.98, "W58–Cl70": 3.65, "W53–Cl70": 2.43}, "angles_deg": {"W58–Cl70–W65": 134, "W53–Cl70–W65": 109}, "imaginary_wavenumber_per_cm": 64, "bonded_neighbours_Å": {"W53": "Cl70 2.43, 10 W at 2.67 to 3.19", "W58": "Cl71 2.58, 10 W at 2.65 to 3.19", "W65": "O66 1.82, Cl67 2.28, W61 2.57, W50 2.61, W62 2.79, W49 3.08", "Cl70": "W53 2.43, W54 2.53"}, "bader_charges_e": {"W53": 0.25, "W58": 0.12, "W65": 0.95, "Cl70": -0.6}, "work_function_eV": 4.87, "dipole_e_Å": 0.13, "other_bonds_since_the_reactants": "W49–Cl67 parted"}, {"state": "intermediate 1", "is": "a minimum", "energy_eV": 0.32, "lengths_Å": {"W65–Cl70": 3.73, "W58–Cl70": 3.89, "W53–Cl70": 2.41}, "bonded_neighbours_Å": {"W53": "Cl70 2.41, 10 W at 2.66 to 3.18", "W58": "Cl71 2.58, 10 W at 2.65 to 3.20", "W65": "O66 1.81, Cl67 2.28, W61 2.57, W50 2.62, W62 2.79, W49 3.10", "Cl70": "W53 2.41, W54 2.57, W49 2.67"}, "bader_charges_e": {"W53": 0.24, "W58": 0.12, "W65": 0.97, "Cl70": -0.62}, "work_function_eV": 4.87, "dipole_e_Å": 0.13, "other_bonds_since_the_reactants": "W49–Cl70 formed, and W49–Cl67 parted"}, {"state": "saddle 2", "is": "a saddle", "energy_eV": 1.13, "lengths_Å": {"W65–Cl70": 2.83, "W58–Cl70": 4.42, "W53–Cl70": 3.17}, "angles_deg": {"W58–Cl70–W65": 151, "W53–Cl70–W65": 127}, "imaginary_wavenumber_per_cm": 92, "bonded_neighbours_Å": {"W53": "10 W at 2.64 to 3.16", "W58": "Cl71 2.58, 10 W at 2.66 to 3.22", "W65": "O66 1.79, Cl67 2.31, Cl70 2.83, W61 2.58, W50 2.67, W62 2.81, W49 3.16", "Cl70": "W54 2.54, W49 2.57, W65 2.83, W50 2.87"}, "bader_charges_e": {"W53": 0.06, "W58": 0.12, "W65": 1.08, "Cl70": -0.63}, "work_function_eV": 4.94, "dipole_e_Å": 0.09, "other_bonds_since_the_reactants": "W49–Cl70 and W50–Cl70 formed, and W49–Cl67 parted"}, {"state": "the path's end", "is": "a minimum", "energy_eV": 1.1, "lengths_Å": {"W65–Cl70": 2.59, "W58–Cl70": 4.64, "W53–Cl70": 3.45}, "bonded_neighbours_Å": {"W53": "10 W at 2.64 to 3.14", "W58": "Cl71 2.58, 10 W at 2.67 to 3.23", "W65": "O66 1.79, Cl67 2.31, Cl70 2.59, W61 2.57, W50 2.68, W62 2.80, W49 3.20", "Cl70": "W65 2.59, W49 2.59, W54 2.63, W50 2.68"}, "bader_charges_e": {"W53": 0.04, "W58": 0.12, "W65": 1.15, "Cl70": -0.64}, "work_function_eV": 4.95, "dipole_e_Å": 0.08, "other_bonds_since_the_reactants": "W49–Cl70 and W50–Cl70 formed, and W49–Cl67 parted"}, {"state": "the surface after the step", "is": "a minimum", "bonded_neighbours_Å": {"W53": "Cl71 2.47, 10 W at 2.63 to 3.20", "W58": "10 W at 2.66 to 3.20"}, "bader_charges_e": {"W53": 0.16, "W58": -0.05}, "work_function_eV": 4.6, "dipole_e_Å": 0.3}, {"state": "the leaving gas", "is": "a molecule of WOCl₂", "lengths_Å": {"W65–Cl70": 2.26}, "bonded_neighbours_Å": {"W65": "O66 1.68, Cl70 2.26, Cl67 2.26", "Cl70": "W65 2.26"}, "bader_charges_e": {"W65": 1.94, "Cl70": -0.55}, "moments_muB": {"molecule": 2.0, "W65": 1.85}, "homo_lumo_gap_eV": {"r²SCAN+rVV10": 1.79}}]}, "structures": {"about": "Positions in Å of the reacting groups and the atoms that hold them, with the vacuum along +z. The minima and saddles are r²SCAN+rVV10's. The slab is periodic in its plane, so two bonded atoms may be printed a cell apart.", "the path's start": "W49 3.63 5.15 12.76; W50 2.76 7.75 12.62; W53 6.35 5.17 12.65; W54 5.43 7.79 12.65; W58 -2.68 7.69 12.74; W61 0.91 5.14 12.62; W62 0.03 7.71 12.83; W65 1.78 6.49 14.60; O66 0.28 7.54 14.82; Cl67 3.60 5.18 15.41; Cl70 6.64 6.79 14.58", "saddle 1": "W49 3.60 5.16 12.72; W50 2.73 7.75 12.65; W53 6.37 5.15 12.66; W54 5.43 7.76 12.67; W58 -2.70 7.72 12.64; W61 0.91 5.15 12.64; W62 0.02 7.73 12.78; W65 1.66 6.52 14.68; O66 0.19 7.59 14.78; Cl67 2.76 5.54 16.42; Cl70 5.62 6.25 14.70", "saddle 2": "W49 3.62 5.15 12.71; W50 2.73 7.78 12.67; W53 6.36 5.15 12.62; W54 5.47 7.75 12.64; W58 -2.74 7.70 12.65; W61 0.90 5.15 12.66; W62 0.01 7.72 12.76; W65 1.61 6.51 14.73; O66 0.14 7.54 14.80; Cl67 2.11 5.32 16.63; Cl70 4.43 6.61 14.66", "the path's end": "W49 3.64 5.15 12.72; W50 2.72 7.79 12.67; W53 6.37 5.15 12.60; W54 5.47 7.73 12.64; W58 -2.75 7.70 12.66; W61 0.91 5.15 12.66; W62 0.00 7.72 12.75; W65 1.56 6.52 14.73; O66 0.09 7.55 14.80; Cl67 1.93 5.30 16.66; Cl70 4.14 6.76 14.69"}, "run_times": ["search for an adatom's site with the learned potential PET-MAD and D3(BJ), 2 runs (71 atoms): 292 to 536 s each on 16 vCPUs (AMD EPYC, Intel Xeon).", "r²SCAN+rVV10 relaxation, with the learned potential PET-MAD choosing the steps, 10 runs (67 to 71 atoms): 130 to 298 s each on 16 vCPUs (AMD EPYC, AMD EPYC 9755, Intel Xeon).", "r²SCAN+rVV10 single point, with a search for lower electronic states, 15 runs (67 to 71 atoms): 432 to 2,144 s each on 16 vCPUs (AMD EPYC, Intel Xeon).", "r²SCAN+rVV10 relaxations of a molecule in the DFT code, from several shapes and spins (4 atoms): 764 s on 8 vCPUs (AMD EPYC).", "starts for a second search with the learned potential PET-MAD and D3(BJ), 2 runs (71 atoms): 205 to 340 s each on 8 vCPUs (AMD EPYC).", "searches for saddles and their ends with a learned potential, and not DFT, 7 runs (71 atoms): 17 to 88 s each on one shared H100.", "single points on a second search's paths with the learned potential PET-MAD and D3(BJ), 2 runs (71 atoms): 75 to 105 s each on 4 vCPUs (AMD EPYC).", "search for the step's paths with the learned potential PET-MAD and D3(BJ), 2 runs (71 atoms): 1,196 to 1,258 s each on 16 vCPUs (AMD EPYC).", "r²SCAN+rVV10 search for saddles and their ends in the DFT code, with the learned potential PET-MAD choosing the steps (71 atoms): 6,448 s on 16 vCPUs (Intel Xeon 6975P-C).", "relaxations with the learned potential PET-MAD and D3(BJ) (67 atoms): 184 s on 8 vCPUs (Intel Xeon).", "r²SCAN+rVV10 relaxation of a molecule in the DFT code, with the learned potential PET-MAD choosing the steps, 2 runs (4 atoms): 102 to 147 s each on 8 vCPUs (AMD EPYC, Intel Xeon).", "r²SCAN+rVV10 single point of a molecule in the DFT code, with a search for lower electronic states, 2 runs (4 atoms): 108 to 112 s each on 8 vCPUs (AMD EPYC 9755, Intel Xeon).", "rev-vdW-DF2 single point of a molecule in the DFT code, with a search for lower electronic states (4 atoms): 65 s on 8 vCPUs (Intel Xeon).", "RPBE single point of a molecule in the DFT code, with a search for lower electronic states (4 atoms): 31 s on 8 vCPUs (Intel Xeon).", "rev-vdW-DF2 single point, with a search for lower electronic states, 3 runs (71 atoms): 344 to 511 s each on 16 vCPUs (AMD EPYC).", "RPBE single point, with a search for lower electronic states, 3 runs (71 atoms): 249 to 455 s each on 16 vCPUs (AMD EPYC, Intel Xeon).", "rev-vdW-DF2 single points on 4 structures in the DFT code, with a search for lower electronic states (71 atoms): 1,846 s on 16 vCPUs (Intel Xeon 6975P-C).", "RPBE single points on 4 structures in the DFT code, with a search for lower electronic states (71 atoms): 2,229 s on 16 vCPUs (Intel Xeon).", "r²SCAN+rVV10 force constants by finite differences in the DFT code, 6 runs (67 to 71 atoms): 891 to 4,592 s each on 16 vCPUs (AMD EPYC, AMD EPYC 9755, Intel Xeon).", "r²SCAN+rVV10 force constants by finite differences in the DFT code (4 atoms): 235 s on 8 vCPUs (Intel Xeon).", "search for paths from an adatom's other sides with the learned potential PET-MAD and D3(BJ) (71 atoms): 615 s on 16 vCPUs (AMD EPYC).", "relaxations with a learned potential, and not DFT (71 atoms): 1 s on one shared H100.", "r²SCAN+rVV10 rough relaxation of a proposed saddle across its mode in the DFT code, with the learned potential PET-MAD choosing the steps (71 atoms): 167 s on 16 vCPUs (AMD EPYC 9755)."]}